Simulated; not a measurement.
{"series": "S_Mo in monolayer MoS₂", "what_changes": "the biaxial strain", "about": "These values are gathered from the members' own records, and the series may have further members that aren't given here. A pair of members is compared in the methods that have both. The methods disagree on it if two put it in opposite orders, each by more than any stated margin, and it's otherwise too close to tell if one is within that margin. Signs are counted likewise. A percentage is null where the mean size is within the margin. Agreement between methods doesn't show that they're right.", "quantities": [{"quantity": "the neutral defect's formation energy, with every element from its own phase, in eV", "methods_and_checks": ["Plane-wave DFT, of single defects or pairs in free-standing monolayers, in cells of 72 to 252 sites at Γ, with no spin–orbit coupling. Each charge's lowest shape and spin was searched for, and charged cells are corrected to a lone defect. HSE06, r²SCAN+rVV10 and rev-vdW-DF2 are relaxed on their own lattices. The screened hybrid, whose exact exchange follows the sheet's screening, is a single point on HSE06's structure. X_Y is X on a site of Y, v a vacancy, ad an adatom and i an interstitial. The levels missed their lab check, by about 15% of the gap against 12 that were measured on substrates, and ordered those no better than chance. HSE06's type of doping was right in 24 of 26 cases. No formation energy was checked against a measurement."], "members": [{"member": "-2%", "HSE06": 7.63, "r²SCAN+rVV10": 6.96, "rev-vdW-DF2": 6.51}, {"member": "0%", "HSE06": 7.17, "r²SCAN+rVV10": 6.52, "rev-vdW-DF2": 6.11}, {"member": "+2%", "HSE06": 6.62, "r²SCAN+rVV10": 6.01, "rev-vdW-DF2": 5.63}, {"member": "+4%", "HSE06": 5.99, "r²SCAN+rVV10": 5.42, "rev-vdW-DF2": 5.07}], "agreement": {"margin": 0.1, "all methods": {"on_each_member's_sign": {"agree": 4, "disagree": 0}, "on_each_pair's_order": {"agree": 6, "disagree": 0}}, "r²SCAN+rVV10 against HSE06": {"on_each_member's_sign": {"agree": 4, "disagree": 0}, "on_each_pair's_order": {"agree": 6, "disagree": 0}, "mean_difference": -0.625, "mean_absolute_difference_as_percent_of_the_mean_size": 9.1, "mean_absolute_difference_in_changes_between_members_as_percent_of_their_mean_size": 6.2}, "rev-vdW-DF2 against HSE06": {"on_each_member's_sign": {"agree": 4, "disagree": 0}, "on_each_pair's_order": {"agree": 6, "disagree": 0}, "mean_difference": -1.02, "mean_absolute_difference_as_percent_of_the_mean_size": 14.9, "mean_absolute_difference_in_changes_between_members_as_percent_of_their_mean_size": 12.2}}}, {"quantity": "the (+1/0) level, in eV above the middle of each method's own gap", "methods_and_checks": ["Plane-wave DFT, of single defects or pairs in free-standing monolayers, in cells of 72 to 252 sites at Γ, with no spin–orbit coupling. Each charge's lowest shape and spin was searched for, and charged cells are corrected to a lone defect. HSE06, r²SCAN+rVV10 and rev-vdW-DF2 are relaxed on their own lattices. The screened hybrid, whose exact exchange follows the sheet's screening, is a single point on HSE06's structure. X_Y is X on a site of Y, v a vacancy, ad an adatom and i an interstitial. The levels missed their lab check, by about 15% of the gap against 12 that were measured on substrates, and ordered those no better than chance. HSE06's type of doping was right in 24 of 26 cases. No formation energy was checked against a measurement."], "members": [{"member": "-2%", "note": "HSE06's gap is 2.50 eV.", "HSE06": -0.97, "screened hybrid": -0.94, "r²SCAN+rVV10": -0.94, "rev-vdW-DF2": -0.94}, {"member": "0%", "note": "HSE06's gap is 2.22 eV.", "HSE06": -0.83, "screened hybrid": -0.82, "r²SCAN+rVV10": -0.85, "rev-vdW-DF2": -0.9}, {"member": "+2%", "note": "HSE06's gap is 1.75 eV.", "HSE06": -0.79, "screened hybrid": -0.81, "r²SCAN+rVV10": -0.86, "rev-vdW-DF2": -0.89}, {"member": "+4%", "note": "HSE06's gap is 1.29 eV.", "HSE06": -0.72, "screened hybrid": -0.78, "r²SCAN+rVV10": -0.82, "rev-vdW-DF2": -0.87}], "agreement": {"margin": 0.1, "all methods": {"on_each_member's_sign": {"agree": 4, "disagree": 0}, "on_each_pair's_order": {"agree": 0, "disagree": 0, "too_close_to_tell": 6}}, "screened hybrid against HSE06": {"on_each_member's_sign": {"agree": 4, "disagree": 0}, "on_each_pair's_order": {"agree": 3, "disagree": 0, "too_close_to_tell": 3}, "mean_difference": -0.01, "mean_absolute_difference_as_percent_of_the_mean_size": 3.6, "mean_absolute_difference_in_changes_between_members_as_percent_of_their_mean_size": 38.0}, "r²SCAN+rVV10 against HSE06": {"on_each_member's_sign": {"agree": 4, "disagree": 0}, "on_each_pair's_order": {"agree": 1, "disagree": 0, "too_close_to_tell": 5}, "mean_difference": -0.04, "mean_absolute_difference_as_percent_of_the_mean_size": 6.6, "mean_absolute_difference_in_changes_between_members_as_percent_of_their_mean_size": 55.7}, "rev-vdW-DF2 against HSE06": {"on_each_member's_sign": {"agree": 4, "disagree": 0}, "on_each_pair's_order": {"agree": 0, "disagree": 0, "too_close_to_tell": 6}, "mean_difference": -0.0725, "mean_absolute_difference_as_percent_of_the_mean_size": 10.6, "mean_absolute_difference_in_changes_between_members_as_percent_of_their_mean_size": 72.2}}}, {"quantity": "the (0/-1) level, in eV above the middle of each method's own gap", "methods_and_checks": ["Plane-wave DFT, of single defects or pairs in free-standing monolayers, in cells of 72 to 252 sites at Γ, with no spin–orbit coupling. Each charge's lowest shape and spin was searched for, and charged cells are corrected to a lone defect. HSE06, r²SCAN+rVV10 and rev-vdW-DF2 are relaxed on their own lattices. The screened hybrid, whose exact exchange follows the sheet's screening, is a single point on HSE06's structure. X_Y is X on a site of Y, v a vacancy, ad an adatom and i an interstitial. The levels missed their lab check, by about 15% of the gap against 12 that were measured on substrates, and ordered those no better than chance. HSE06's type of doping was right in 24 of 26 cases. No formation energy was checked against a measurement."], "members": [{"member": "-2%", "note": "HSE06's gap is 2.50 eV.", "HSE06": 0.24, "screened hybrid": 0.27, "r²SCAN+rVV10": 0.33, "rev-vdW-DF2": 0.39}, {"member": "0%", "note": "HSE06's gap is 2.22 eV.", "HSE06": 0.44, "screened hybrid": 0.46, "r²SCAN+rVV10": 0.49, "rev-vdW-DF2": 0.5}, {"member": "+2%", "note": "HSE06's gap is 1.75 eV.", "HSE06": 0.53, "screened hybrid": 0.53, "r²SCAN+rVV10": 0.54, "rev-vdW-DF2": 0.57}, {"member": "+4%", "note": "HSE06's gap is 1.29 eV.", "HSE06": 0.54, "screened hybrid": 0.56, "r²SCAN+rVV10": 0.55, "rev-vdW-DF2": 0.59}], "agreement": {"margin": 0.1, "all methods": {"on_each_member's_sign": {"agree": 4, "disagree": 0}, "on_each_pair's_order": {"agree": 3, "disagree": 0, "too_close_to_tell": 3}}, "screened hybrid against HSE06": {"on_each_member's_sign": {"agree": 4, "disagree": 0}, "on_each_pair's_order": {"agree": 3, "disagree": 0, "too_close_to_tell": 3}, "mean_difference": 0.0175, "mean_absolute_difference_as_percent_of_the_mean_size": 4.0, "mean_absolute_difference_in_changes_between_members_as_percent_of_their_mean_size": 9.1}, "r²SCAN+rVV10 against HSE06": {"on_each_member's_sign": {"agree": 4, "disagree": 0}, "on_each_pair's_order": {"agree": 3, "disagree": 0, "too_close_to_tell": 3}, "mean_difference": 0.04, "mean_absolute_difference_as_percent_of_the_mean_size": 9.1, "mean_absolute_difference_in_changes_between_members_as_percent_of_their_mean_size": 28.3}, "rev-vdW-DF2 against HSE06": {"on_each_member's_sign": {"agree": 4, "disagree": 0}, "on_each_pair's_order": {"agree": 3, "disagree": 0, "too_close_to_tell": 3}, "mean_difference": 0.075, "mean_absolute_difference_as_percent_of_the_mean_size": 17.1, "mean_absolute_difference_in_changes_between_members_as_percent_of_their_mean_size": 34.3}}}]}